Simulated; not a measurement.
{"formula": "Y3As2S", "space_group": "P-3m1", "property": "plasma frequency and Fermi velocity", "method": {"name": "r²SCAN", "program": "The DFT code and BoltzTraP2 26.3.1", "known_error": "In our tests on 28 metals, its plasma frequencies missed the measured ones by 13% in the median and were mostly too high, most of all in the magnets Fe and FeSn, at 1.7 and 2.6 times the measured."}, "notes": ["BoltzTraP2 interpolated the bands from 1103 irreducible k-points. The sums over the Fermi surface are at 300 K, without spin–orbit coupling. The plasma frequency is Drude's, unscreened. All electrons are taken to have one mean free path λ, which isn't calculated. Correlations that make electrons heavier are left out."], "caution": "The crystal's structure or ground state is in some doubt; see the notes after the results.", "structure": {"cell": {"a": 4.057, "c": 9.906}, "sites": [["Y", "1a", 0, 0, 0], ["Y", "2d", "1/3", "2/3", 0.3337], ["As", "2d", "1/3", "2/3", 0.8286], ["S", "1b", 0, 0, 0.5]], "relaxed_in": "r²SCAN", "starting_structure": "a calculated one from the Open Quantum Materials Database"}, "values": {"plasma_frequency_eV": 4.33, "rms_fermi_velocity_1e5_m_per_s": 8.27, "resistivity_times_mean_free_path_1e-16_ohm_m2": 21.9, "lowest_plasma_frequency_eV": 4.18, "highest_plasma_frequency_eV": 4.41, "resistivity_times_mean_free_path_along_best_axis_1e-16_ohm_m2": 21.1, "resistivity_times_mean_free_path_along_worst_axis_1e-16_ohm_m2": 23.9}, "ground_state": {"method": "r²SCAN", "program": "dft", "energy_above_hull_meV_per_atom": 13, "magnetic_order": "none"}, "notes_on_the_results": {"notes": ["The plasma frequency is 4.41 eV in the ab plane and 4.18 along c, with a root mean square of 4.33. On their own k-mesh, these sums have 0.25 states per eV and atom at the Fermi level.", "The resistivity times λ is 21.1 × 10⁻¹⁶ Ω m² in the ab plane and 23.9 along c, with a harmonic mean of 21.9.", "The remaining notes are on the crystal's structure and ground state.", "The crystal lies 13 meV per atom above another structure of this formula, one from Alexandria in space group Immm."]}, "run_times": {"this_property": ["r²SCAN single point with band energies, 2 runs (6 atoms, 400 k-points): 12 s (bands at 69 k-points) and 15 s (bands at 183 k-points) on 4 vCPUs (AMD EPYC).", "r²SCAN single point with band energies, 5 runs (6 atoms, 400 k-points): from 8 s (bands at 449 k-points) to 14 s (bands at 1,103 k-points) on 16 vCPUs (AMD EPYC), summing to 48 s.", "BoltzTraP2, band interpolation and Boltzmann transport, 4 runs (6 atoms, 2 bands): from 5 s (69 irreducible k-points) to 9 s (1,103 irreducible k-points) on 4 vCPUs (AMD EPYC), summing to 25 s.", "Together these used 16 vCPU-minutes."]}}